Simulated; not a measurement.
{"formula": "Ce3Ru4Al12", "space_group": "P6_3/mmc", "property": "orbital make-up of the electronic states", "method": {"name": "r²SCAN, with Löwdin's projections of the states", "program": "our DFT code", "known_error": "In our tests on 61 crystals, our DFT code and VASP agreed within 0.05 eV on a centre and 1 point on a share nine times in ten, but another choice of orbitals often changes a share by 10 to 60% of itself, and typically moves a centre by 0.1 eV, or by 0.3 for an early metal's d and 0.7 for a metal's p."}, "notes": ["Our DFT code projects the states on free atoms' orbitals, made orthogonal by Löwdin's method, and our own script averages over energy, so counts and shares are approximate.", "A shell's centre is the mean energy of the middle 80% of its filled states, over all its element's atoms, and its marks are the means around their 10% and 90% points. Its count includes its share of the bonds, so a formally empty shell has one too.", "Energies are from the Fermi level, and states are counted down to −12 eV, or −17 for Ce 5d and Al 3p. A shell may have gaps between its marks, so its centre is a mean and needn't be a level. Weight in a distant band can pull a mark far out, and the centre too.", "Densities of states are of both spins, and are converged to about 5%, except beside narrow peaks and in dips. Those at the Fermi level are averaged over about 0.1 eV, so beside a steep edge they take in its tail.", "The rest of the states lies in shells that aren't named, such as most elements' outer s, or in no orbital, as between the atoms. Most metals' empty p shells aren't projected on, so their neighbours' counts and shares take in part of that weight.", "The d shell of Ce is wide enough to take in part of the neighbours' states, so its weight in the filled states and at the Fermi level can be too high.", "These states are calculated without spin–orbit coupling, which would split Ce 4f.", "The remaining notes are on the crystal's structure and ground state.", "r²SCAN leaves the 4f electron of trivalent Ce at the Fermi level, which can make an insulator a metal. A partly filled 4f shell has several states in r²SCAN, and a calculation can end in one that is up to 0.1 eV per atom above the lowest.", "r²SCAN can give a metal moments that are too large, or that the real one lacks, and can choose the wrong order."], "structure": {"cell": {"a": 8.858, "c": 9.534}, "sites": [["Ce", "6h", 0.1935, 0.387, 0.25], ["Ru", "2a", 0, 0, 0], ["Ru", "6g", 0.5, 0, 0], ["Al", "2b", 0, 0, 0.25], ["Al", "4f", "1/3", "2/3", 0.0028], ["Al", "6h", 0.5618, 0.1236, 0.25], ["Al", "12k", 0.162, 0.324, 0.5777]], "relaxed_in": "r²SCAN", "starting_structure": "a measured one from the Crystallography Open Database"}, "values": {"filled_shells": {"Ce 5d": {"electrons_per_atom": 2.6, "centre_eV": -2.47, "lower_mark_eV": -5.8, "upper_mark_eV": -0.4}, "Ce 4f": {"electrons_per_atom": 1.0, "centre_eV": -0.64, "lower_mark_eV": -2.2, "upper_mark_eV": -0.1}, "Ru 4d": {"electrons_per_atom": 7.6, "centre_eV": -2.38, "lower_mark_eV": -4.5, "upper_mark_eV": -1.0}, "Al 3p": {"electrons_per_atom": 2.0, "centre_eV": -3.36, "lower_mark_eV": -7.3, "upper_mark_eV": -0.7}}, "states_at_the_fermi_level_per_eV_per_atom": 0.43, "mean_states_per_eV_per_atom_in_ranges_from_the_fermi_level": {"−1.5 to 0 eV": 0.64, "−0.3 to 0 eV": 0.49, "0 to 0.3 eV": 0.66, "0 to 1.5 eV": 1.55}, "shares_at_the_fermi_level_percent": {"Ce 4f": 47, "Al 3p": 20, "Ce 5d": 17, "Ru 4d": 12, "the rest": 5}, "states_at_the_fermi_level_per_eV_per_atom_of_its_element": {"Ce 5d": 0.47, "Ce 4f": 1.27, "Ru 4d": 0.24, "Al 3p": 0.13}}, "ground_state": {"method": "r²SCAN", "program": "our DFT code", "energy_above_hull_meV_per_atom": 0, "magnetic_order": "antiferromagnetic"}, "notes_on_the_results": {"notes": ["Within 1.5 eV of the Fermi level the density of states, per eV and atom and averaged over about 0.1 eV, is highest (2.89) at +0.85 eV. It stays above half of that from +0.68 to +1.18 eV. Within 1.5 eV of the Fermi level it is lowest (0.38) at −0.05 eV."]}, "run_times": {"this_property": ["Our DFT code, r²SCAN single point with density of states (38 atoms, 100 k-points, 567-point k-mesh for the density of states, spin-polarised): 6.0 min on 16 vCPUs (AMD EPYC)."]}}